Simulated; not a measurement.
{"formula": "KAuIn3", "space_group": "I4mm", "property": "orbital make-up of the electronic states", "method": {"name": "r²SCAN, with Löwdin's projections of the states", "program": "our DFT code", "known_error": "In our tests on 61 crystals, our DFT code and VASP agreed within 0.05 eV on a centre and 1 point on a share nine times in ten, but another choice of orbitals often changes a share by 10 to 60% of itself, and typically moves a centre by 0.1 eV, or by 0.3 for an early metal's d and 0.7 for a metal's p."}, "notes": ["Our DFT code projects the states on free atoms' orbitals, made orthogonal by Löwdin's method, and our own script averages over energy, so counts and shares are approximate.", "A shell's centre is the mean energy of the middle 80% of its filled states, over all its element's atoms, and its marks are the means around their 10% and 90% points. Its count includes its share of the bonds, so a formally empty shell has one too.", "Energies are from the Fermi level, and states are counted down to −12 eV, or −17 for K 3p, In 5s and In 5p. A shell may have gaps between its marks, so its centre is a mean and needn't be a level. Weight in a distant band can pull a mark far out, and the centre too.", "Densities of states are of both spins, and are converged to about 5%, except beside narrow peaks and in dips. Those at the Fermi level are averaged over about 0.1 eV, so beside a steep edge they take in its tail.", "The empty d shell of K isn't projected on, though those of Ca, Sr and Ba are. So the other atoms' figures take in part of that weight, and can read up to about a fifth higher than they would beside one of those three.", "The rest of the states lies in shells that aren't named, such as most elements' outer s, or in no orbital, as between the atoms. Most metals' empty p shells aren't projected on, so their neighbours' counts and shares take in part of that weight.", "These states are calculated without spin–orbit coupling, which would split Au 5d and In 5p."], "values": {"filled_shells": {"K 3p": {"electrons_per_atom": 6.0, "centre_eV": -14.69, "lower_mark_eV": -14.8, "upper_mark_eV": -14.6}, "Au 5d": {"electrons_per_atom": 9.6, "centre_eV": -4.7, "lower_mark_eV": -5.5, "upper_mark_eV": -3.7}, "In 5s": {"electrons_per_atom": 1.3, "centre_eV": -5.24, "lower_mark_eV": -8.2, "upper_mark_eV": -1.5}, "In 5p": {"electrons_per_atom": 2.1, "centre_eV": -2.75, "lower_mark_eV": -6.9, "upper_mark_eV": -0.3}}, "states_at_the_fermi_level_per_eV_per_atom": 0.44, "mean_states_per_eV_per_atom_in_ranges_from_the_fermi_level": {"−1.5 to 0 eV": 0.42, "−0.3 to 0 eV": 0.47, "0 to 0.3 eV": 0.43, "0 to 1.5 eV": 0.37}, "shares_at_the_fermi_level_percent": {"In 5p": 76, "In 5s": 11, "Au 5d": 4, "the rest": 9}, "states_at_the_fermi_level_per_eV_per_atom_of_its_element": {"Au 5d": 0.087, "In 5s": 0.084, "In 5p": 0.56}}, "structure": {"cell": {"a": 4.802, "c": 12.037}, "sites": [["K", "2a", 0, 0, 0], ["Au", "2a", 0, 0, 0.381], ["In", "2a", 0, 0, 0.6073], ["In", "4b", 0, 0.5, 0.2601]], "relaxed_in": "r²SCAN", "starting_structure": "a calculated one from the Alexandria database"}, "ground_state": {"method": "r²SCAN", "program": "our DFT code", "energy_above_hull_meV_per_atom": 12, "magnetic_order": "none"}, "notes_on_the_results": {"notes": ["Within 1.5 eV of the Fermi level the density of states, per eV and atom and averaged over about 0.1 eV, is highest (0.53) at −0.40 eV. It stays above half of that from −2.38 to +1.48 eV, which reaches beyond those 1.5 eV. Within 1.5 eV of the Fermi level it is lowest (0.24) at the upper end of that range."]}, "run_times": {"this_property": ["Our DFT code, r²SCAN single point with density of states (5 atoms, 8×8×8 k-mesh, 15×15×15 k-mesh for the density of states): 33 s on 4 vCPUs (AMD EPYC)."]}}